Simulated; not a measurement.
{"formula": "CaScS2F", "space_group": "P4/nmm", "property": "relaxed structure and formation energy", "method": {"name": "r²SCAN", "program": "dft", "known_error": "On compounds other than oxides and halides in our tests, it missed measured formation enthalpies by 0.06 eV per atom and volumes by 1.6% on average. Its competing phases and elements may have used any of our builds. Put on one zero, their energies agreed within 0.13 meV per atom in nine of ten, but about one magnetic run in fifty ended in another state."}, "notes": ["A learned potential took the relaxation's first steps, and DFT finished it. No distortion of lower symmetry was looked for, except any that an order of spins or orbitals brings, so the crystal may be unstable against one.", "The hull is built from a list of measured and predicted phases of these elements, in the same method. Most of those were relaxed by a learned potential and then loosely by DFT, which in a few left the potential's cell as it was.", "In our tests the cohesive energies of 22 transition metals missed by 0.4 eV per atom on average, and a compound carries its elements' errors in proportion.", "A label such as S1 counts that element's sites, in the structure's order.", "Our list of phases has no other structure of this formula, so none was compared."], "caution": "Some of these results are doubtful; see the notes after them.", "structure": {"origin_choice": 2, "cell": {"a": 3.747, "c": 13.193}, "sites": [["Ca", "2c", 0.25, 0.25, 0.1031], ["Sc", "2c", 0.25, 0.25, 0.6191], ["S", "2c", 0.25, 0.25, 0.4098], ["S", "2c", 0.25, 0.25, 0.7957], ["F", "2a", 0.75, 0.25, 0]], "relaxed_in": "r²SCAN", "before_relaxation": {"source": "a calculated one from the Alexandria database", "space_group": "P4/nmm", "origin_choice": 2, "cell": {"a": 3.764, "c": 13.301}, "sites": [["Ca", "2c", 0.25, 0.25, 0.1043], ["Sc", "2c", 0.25, 0.25, 0.618], ["S", "2c", 0.25, 0.25, 0.4104], ["S", "2c", 0.25, 0.25, 0.7941], ["F", "2a", 0.75, 0.25, 0]]}}, "values": {"formation_energy_eV_per_atom": -2.798, "energy_above_hull_meV_per_atom": 70, "cohesive_energy_eV_per_atom": 5.38, "band_gap_eV": 0.49, "gap_is_direct": false, "least_direct_gap_eV": 0.54, "density_g_per_cm3": 3.01, "volume_Å3_per_atom": 18.52, "magnetic_order": "none", "dimensions_of_bonding": 3, "is_polar": false, "nearest_neighbours_Å": {"Ca–F": 2.31, "Sc–S": 2.33}, "neighbours": {"Ca": "4 F at 2.31 Å and 4 S at 2.97 Å", "Sc": "6 S (1 at 2.33, 4 at 2.68 and 1 at 2.76 Å) [ScS₆ octahedron, uneven bonds, angles 82 to 98°]", "S1": "5 Sc (4 at 2.68 and 1 at 2.76 Å)", "S2": "1 Sc at 2.33 Å and 4 Ca at 2.97 Å", "F": "4 Ca at 2.31 Å"}, "shortest_distances_of_other_pairs_Å": {"Ca–Ca": 3.75, "Sc–Sc": 3.75}, "lowest_mixture_of_other_formulas": [{"formula": "CaSc2S4", "space_group": "Pnma", "share_of_atoms": 0.7, "formation_energy_eV_per_atom": -2.277, "structure_is_from": "the Materials Project"}, {"formula": "CaF2", "space_group": "Fm-3m", "share_of_atoms": 0.3, "formation_energy_eV_per_atom": -4.245, "structure_is_from": "the Materials Project"}], "energy_above_that_mixture_meV_per_atom": 70}, "notes_on_the_results": {"notes": ["With a gap as narrow as this crystal's, r²SCAN can put the wrong valley lowest, as it does in Ge.", "Through its 4 S and 4 F, Ca shares faces with 4 Ca, edges with 4 Ca, and corners with 4 Ca and 4 Sc. Through its 6 S, Sc shares edges with 8 Sc, and corners with 4 Ca and 4 Sc (Sc–S–Sc 164°).", "The formation energy is relative to fcc Ca, hcp Sc (ferromagnetic in r²SCAN, unlike the real metal; the moments lower that metal by about 40 meV per Sc atom), orthorhombic S₈ and F₂ molecules.", "No moments survive from a start with parallel spins.", "The band gap is indirect, from a point near k = (0.42, 0, 0) to Γ. The least direct gap lies at Γ. Here k is in the reciprocal axes of the conventional cell.", "In r²SCAN, a gap as narrow as this crystal's is often half the real one, or less."]}, "run_times": {"relaxation_and_ground_state": ["The learned potential PET-MAD, first guess at the structure, which DFT may not use (10 atoms): 14 s on 4 vCPUs (AMD EPYC).", "r²SCAN single point, 3 runs (10 atoms): from 7 s (196 k-points) to 9 s (256 k-points) on 4 vCPUs (AMD EPYC), summing to 24 s.", "r²SCAN relaxation (10 atoms, 128 k-points, 5 steps): 13 s on 4 vCPUs (AMD EPYC).", "r²SCAN single point with band energies, 4 runs (10 atoms, 144 k-points): from 7 s (bands at 6 k-points) to 12 s (bands at 86 k-points) on 4 vCPUs (AMD EPYC), summing to 36 s.", "Together these used 5.8 vCPU-minutes."]}}